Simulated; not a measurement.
{"formula": "CaMoSiO5", "space_group": "C2/c", "property": "phonon spectrum", "method": {"name": "harmonic phonons by finite displacements in r²SCAN+U", "program": "The DFT code for the forces and phonopy 4.13 for the interpolation, with our own scripts for the force constants and sums", "known_error": "In our tests of r²SCAN on magnetic insulators, mostly with a U, the highest optical frequency at Γ, without any longitudinal shift, was typically 1% from the measured one and at worst 35% (17 crystals), and the entropy, which lacks the spins' part, up to 22% too low (4)."}, "notes": ["The force constants are from frozen waves at 6 distinct wavevectors, on a superlattice that is at least 11 Å across.", "The LO–TO splitting is from Born charges and ε∞ found by perturbation theory with PBEsol+U, on the crystal as relaxed in PBEsol+U, with a U of 4.38 eV on Mo, so the longitudinal modes and the highest frequency are less sure than the rest.", "The optical frequencies at Γ are without the shift of the longitudinal modes.", "The sums over the modes are given whether or not the crystal survives to each temperature, and leave out anharmonicity, thermal expansion and the spins' part.", "An instability between the calculated wavevectors could be missed, as could a weak one to a uniform strain.", "The Debye temperature is that of a Debye spectrum with the same mean frequency, and can lie far from the usual one, which rests on the sound waves.", "Wavevectors q are in the reciprocal axes of the conventional cell. After ≡ comes the shortest equivalent one.", "The remaining notes are on the crystal's structure and ground state.", "The gap in r²SCAN+U may be too narrow, but a U on Mo or W can also open a gap in a crystal that is really a metal.", "r²SCAN+U can choose the wrong magnetic order, or give one to a crystal that really has none."], "caution": "Some of these results are doubtful; see the notes after them.", "values": {"has_imaginary_modes": false, "highest_frequency_cm-1": 1005, "optical_frequencies_at_gamma_cm-1": [40, 67, 120, 136, 144, 162, 173, 205, 213, 219, 254, 260, 271, 278, 288, 288, 299, 304, 321, 322, 326, 339, 343, 349, 389, 390, 440, 455, 490, 492, 529, 541, 550, 552, 558, 588, 720, 852, 859, 877, 881, 881, 902, 921, 923], "highest_longitudinal_frequency_at_gamma_cm-1": 994, "frequencies_at_zone_boundary_cm-1": {"q = (1, 0, 0) ≡ (0, 1, 0)": [34, 50, 96, 121, 131, 160, 170, 175, 175, 186, 207, 209, 219, 231, 251, 260, 266, 267, 279, 286, 286, 304, 305, 346, 352, 353, 360, 377, 419, 425, 489, 493, 511, 541, 544, 550, 554, 555, 592, 720, 863, 872, 882, 888, 889, 899, 916, 1005], "q = (1/2, 1/2, 0)": [45, 64, 80, 94, 132, 155, 163, 183, 184, 188, 192, 206, 219, 228, 242, 245, 267, 267, 276, 277, 291, 302, 336, 346, 346, 369, 376, 382, 404, 450, 462, 471, 504, 535, 541, 553, 554, 586, 588, 722, 853, 867, 877, 892, 897, 906, 919, 997], "q = (1/2, 1/2, 1/2)": [61, 65, 90, 107, 121, 126, 163, 178, 180, 186, 204, 210, 223, 233, 236, 244, 251, 277, 292, 305, 313, 326, 327, 335, 339, 339, 374, 376, 379, 383, 452, 467, 495, 532, 534, 552, 567, 577, 709, 716, 863, 869, 870, 876, 898, 911, 925, 962], "q = (0, 0, 1/2)": [63, 63, 77, 77, 119, 119, 160, 160, 166, 166, 196, 196, 224, 224, 265, 265, 270, 270, 291, 291, 318, 318, 341, 341, 350, 350, 367, 367, 394, 394, 455, 455, 524, 524, 539, 539, 560, 560, 719, 719, 862, 862, 877, 877, 913, 913, 930, 930], "q = (1, 0, 1/2) ≡ (0, 1, 1/2)": [67, 67, 135, 135, 138, 138, 156, 156, 180, 180, 188, 188, 231, 231, 259, 259, 279, 279, 282, 282, 293, 293, 326, 326, 329, 329, 379, 379, 386, 386, 481, 481, 516, 516, 539, 539, 563, 563, 710, 710, 869, 869, 877, 877, 900, 900, 948, 948]}, "dispersion_cm-1": {"(ζ, 0, 0)": {"ζ = 0": [0, 0, 0, 40, 67, 120, 137, 144, 162, 173, 213, 214, 237, 254, 262, 271, 278, 288, 293, 301, 304, 321, 322, 326, 343, 349, 389, 390, 427, 440, 455, 490, 493, 529, 541, 552, 558, 567, 590, 720, 859, 877, 881, 881, 902, 921, 923, 980], "ζ = 1/2*": [56, 62, 83, 103, 123, 146, 162, 170, 178, 190, 205, 211, 221, 226, 236, 249, 261, 277, 280, 293, 307, 319, 323, 328, 342, 362, 369, 381, 394, 448, 465, 470, 509, 518, 551, 560, 565, 575, 587, 722, 855, 860, 887, 892, 895, 900, 940, 985], "ζ = 1": [34, 50, 96, 121, 131, 160, 170, 175, 175, 186, 207, 209, 219, 231, 251, 260, 266, 267, 279, 286, 286, 304, 305, 346, 352, 353, 360, 377, 419, 425, 489, 493, 511, 541, 544, 550, 554, 555, 592, 720, 863, 872, 882, 888, 889, 899, 916, 1005]}, "(0, ζ, 0)": {"ζ = 0": [0, 0, 0, 40, 67, 121, 136, 144, 162, 173, 205, 213, 219, 255, 261, 271, 278, 288, 298, 299, 304, 321, 323, 339, 343, 348, 349, 390, 420, 455, 488, 492, 504, 529, 550, 550, 552, 558, 588, 720, 852, 877, 878, 881, 881, 921, 923, 994], "ζ = 1/2": [18, 50, 67, 81, 142, 147, 149, 154, 173, 188, 189, 204, 225, 228, 249, 249, 266, 273, 288, 295, 301, 311, 330, 335, 347, 360, 365, 396, 407, 451, 486, 491, 497, 533, 544, 550, 557, 564, 590, 720, 857, 874, 879, 882, 885, 914, 919, 1004], "ζ = 1": [34, 50, 96, 121, 131, 160, 170, 175, 175, 186, 207, 209, 219, 231, 251, 260, 266, 267, 279, 286, 286, 304, 305, 346, 352, 353, 360, 377, 419, 425, 489, 493, 511, 541, 544, 550, 554, 555, 592, 720, 863, 872, 882, 888, 889, 899, 916, 1005]}, "(0, 0, ζ)": {"ζ = 0": [0, 0, 0, 40, 87, 120, 140, 144, 162, 173, 213, 213, 229, 254, 261, 271, 278, 288, 294, 304, 321, 322, 323, 326, 343, 349, 350, 389, 390, 440, 455, 490, 497, 529, 541, 551, 552, 558, 701, 720, 859, 860, 877, 881, 902, 921, 923, 932], "ζ = 1/4*": [37, 48, 55, 77, 106, 120, 121, 156, 169, 172, 201, 215, 225, 248, 256, 270, 274, 277, 285, 308, 312, 318, 334, 338, 347, 350, 359, 378, 380, 433, 455, 467, 508, 530, 541, 542, 558, 559, 707, 722, 860, 862, 875, 880, 907, 917, 925, 933], "ζ = 1/2": [63, 63, 77, 77, 119, 119, 160, 160, 166, 166, 196, 196, 224, 224, 265, 265, 270, 270, 291, 291, 318, 318, 341, 341, 350, 350, 367, 367, 394, 394, 455, 455, 524, 524, 539, 539, 560, 560, 719, 719, 862, 862, 877, 877, 913, 913, 930, 930]}}, "density_of_states": {"bin_width_cm-1": 100, "percent_of_modes": [7, 16, 19, 18, 7, 12, 1, 2, 10, 6, 0]}, "mean_frequency_cm-1": 417, "mean_frequency_by_element_cm-1": {"Ca": 183, "Mo": 249, "Si": 579, "O": 465}, "debye_temperature_of_the_mean_frequency_K": 800, "widest_gap_cm-1": 113, "branch_groups": [{"branches": 40, "range_cm-1": [0, 735], "kinetic_energy_percent": {"O": 61, "Ca": 15, "Mo": 15}}, {"branches": 8, "range_cm-1": [848, 1005], "kinetic_energy_percent": {"O": 70, "Si": 29}}], "zero_point_energy_meV_per_atom": 77.6, "vibrational_free_energy_meV_per_atom": {"50 K": 77, "100 K": 76, "200 K": 68, "298 K": 53, "600 K": -27, "1000 K": -186}, "vibrational_entropy_J_per_K_mol_atoms": {"50 K": 1.2, "100 K": 4.3, "200 K": 11.5, "298 K": 17.8, "600 K": 32.0, "1000 K": 43.9}, "isochoric_heat_capacity_J_per_K_mol_atoms": {"50 K": 2.4, "100 K": 7.0, "200 K": 13.8, "298 K": 17.7, "600 K": 22.4, "1000 K": 24.0}, "isochoric_specific_heat_at_298_K_J_per_g_K": 0.581, "mean_on_site_force_constant_N_per_m": {"Ca": 108, "Mo": 466, "Si": 693, "O": 264}, "rms_displacement_along_one_axis_at_298_K_Å": null, "rms_displacement_along_one_axis_at_0_K_Å": null, "rms_displacement_by_axis_at_298_K_Å": null}, "structure": {"cell": {"a": 6.664, "b": 8.866, "c": 7.207, "beta": 114.07}, "sites": [["Ca", "4e", 0, 0.3335, 0.25], ["Mo", "4a", 0, 0, 0], ["Si", "4e", 0, 0.681, 0.25], ["O", "4e", 0, 0.0755, 0.25], ["O", "8f", 0.109, 0.2167, 0.6261], ["O", "8f", 0.1786, 0.4346, 0.9099]], "relaxed_in": "r²SCAN+U (U = 2.7 eV on Mo)", "starting_structure": "a calculated one from the Alexandria database"}, "ground_state": {"method": "r²SCAN+U", "program": "dft", "energy_above_hull_meV_per_atom": 18, "magnetic_order": "antiferromagnetic"}, "notes_on_the_results": {"notes": ["No mode is imaginary at the wavevectors that were calculated. Between them the interpolation dips to 16i cm⁻¹ in a few modes, which is probably its own error. Calculated directly at q = (0, 1/2, 0), where it gave 16i, the lowest mode is 18 cm⁻¹.", "The zone's boundary is listed only where a wave doubles the cell. The softest mode there has 89% of its kinetic energy on Ca and 10% on O, and moves the atoms mostly along c. Ca moves furthest.", "The displacements are unsettled and may be far off, and the sums at 50 to 200 K are less sure than the rest, since they rest on the longest waves, which the interpolation makes too soft.", "The forces are those of its calculated antiferromagnetic order at 0 K.", "The dispersion's lines are in the reciprocal axes of the conventional cell, and run from Γ up to the wave that doubles the primitive cell. A point with * is interpolated, which is least sure for the lowest branches, and can make a real mode imaginary. At ζ = 0 the longitudinal modes have their shift for that direction. Here the interpolation may well make the lowest modes too soft."]}, "run_times": {"this_property": ["r²SCAN+U single point, 138 runs (spin-polarised): from 36 s (32 atoms, 168 k-points) to 6.0 min (64 atoms, 84 k-points) on 16 vCPUs, summing to 4.9 h.", "PBEsol+U single point, 2 runs (32 atoms, 24 k-points, spin-polarised): 14 to 21 s each on 4 vCPUs (AMD EPYC).", "PBEsol+U single point (32 atoms, 120 k-points, spin-polarised): 23 s on 16 vCPUs (AMD EPYC).", "PBEsol+U search for the lowest filling of the orbitals (32 atoms, 8 k-points, spin-polarised, light settings): 86 s on 4 vCPUs (AMD EPYC).", "PBEsol+U relaxation (32 atoms, 24 k-points, spin-polarised, 5 steps): 16 s on 16 vCPUs (AMD EPYC).", "PBEsol+U single point with band energies, 3 runs (32 atoms, 120 k-points, spin-polarised): from 23 s (bands at 15 k-points) to 48 s (bands at 87 k-points) on 16 vCPUs (AMD EPYC), summing to 1.7 min.", "PBEsol+U DFPT permittivity and Born charges with their ground state (32 atoms, 60 k-points, further k-points of its own for the field's response, spin-polarised): 4.3 min on 16 vCPUs (AMD EPYC).", "phonopy, phonon spectrum and thermal properties from given force constants (16 atoms): 4 s on 4 vCPUs (AMD EPYC).", "phonopy, phonon density of states from given force constants (16 atoms): 2 s on 4 vCPUs (AMD EPYC).", "phonopy, phonon dispersion from given force constants (16 atoms): 1 s on 4 vCPUs (AMD EPYC).", "Together these used 80 vCPU-hours."]}}